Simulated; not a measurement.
{"formula": "Mg(ClO4)2", "space_group": "P2_1/c", "property": "surface energy and band edges", "of": {"face": "(0 1 0)", "termination": "O, with Cl at 1.43 Å and O at 1.66 Å beneath it as cut"}, "method": {"name": "r²SCAN on a slab, with HSE06 for the band edges that are marked so", "program": "dft", "known_error": "In our tests on ten faces, ionisation energies were on average 0.4 eV off in HSE06 and 0.8 in r²SCAN, and up to 1.1 and 1.7 too low (MgO), and seven faces' affinities 0.3 and 0.4 eV off on average, and up to 0.9 and 1.2; the surface energy is untested."}, "notes": ["The band edges are the crystal's own, and leave out the face's states in the gap.", "The cut isn't flat, but goes round some atoms.", "The cut breaks 6.0 Mg–O (2.07 Å) bonds per nm², for the two new faces together.", "The slab is bare and stoichiometric. A learned potential (PET-OMat) chose its cut and starting positions, from which r²SCAN relaxed it, with its middle held. A reconstruction may have been missed.", "The remaining notes are on the crystal's structure and ground state.", "The gap in r²SCAN is typically 20 to 30% too narrow, by our tests."], "caution": "Some of these results are doubtful; see the notes after them.", "structure": {"cell": {"a": 4.874, "b": 8.482, "c": 7.865, "beta": 119.54}, "sites": [["Mg", "2a", 0, 0, 0], ["Cl", "4e", 0.308, 0.1705, 0.7491], ["O", "4e", 0.0621, 0.1199, 0.7906], ["O", "4e", 0.2765, 0.1606, 0.2158], ["O", "4e", 0.2882, 0.09, 0.5865], ["O", "4e", 0.388, 0.6441, 0.5749]], "relaxed_in": "r²SCAN", "starting_structure": "a measured one from the Crystallography Open Database", "slab": {"atoms": 66, "thickness_A": 25.4, "surface_cell": {"a": 4.87, "b": 6.91, "gamma": 81.7}}}, "values": {"surface_energy_J_per_m2": 0.27, "ionisation_energy_eV": 9.98, "electron_affinity_eV": 3.43, "ionisation_energy_hse06_eV": 10.92, "electron_affinity_hse06_eV": 3.05, "gap_at_face_eV": 5.63, "filled_surface_states_above_valence_top_eV": 0.92, "tensile_surface_stress_averaged_over_directions_N_per_m": 0.1, "outer_atoms_move_out_from_slab_middle_A": {"O": 0.28}}, "ground_state": {"method": "r²SCAN", "program": "dft", "energy_above_hull_meV_per_atom": 83, "magnetic_order": "none"}, "notes_on_the_results": {"notes": ["Relaxing moves O atoms by up to 1.0 Å, so the values are of a face that has rearranged, and may no longer end as it was cut.", "The gap is wider than any in our tests, so the band edges may be off by more than in those."]}, "run_times": {"this_property": ["The learned potential PET-OMat, first guess at the structure, which DFT may not use (22 atoms): 10 s on 4 vCPUs (AMD EPYC).", "The learned potential PET-OMat, screening and relaxations of candidate slabs, 3 runs (at most 128 atoms): from 2.1 min (1 face) to 11 min (12 faces) on 16 vCPUs (AMD EPYC), summing to 18 min.", "r²SCAN relaxation in a fixed cell, 12 runs (cell with vacuum): from 20 s (44 atoms, 12 k-points, 6 steps) to 90 s (66 atoms, 32 k-points, 7 steps) on 16 vCPUs (AMD EPYC), summing to 9.4 min.", "r²SCAN single point, 15 runs: from 11 s (44 atoms, 6 k-points, cell with vacuum) to 2.5 min (66 atoms, 84 k-points, cell with vacuum) on 16 vCPUs, summing to 11 min.", "r²SCAN single point, 5 runs: from 13 s (22 atoms, 60 k-points) to 22 s (44 atoms, 6 k-points, cell with vacuum) on 4 vCPUs, summing to 90 s.", "r²SCAN single point with band energies, 5 runs (66 atoms, cell with vacuum): from 54 s (15 k-points, bands at 22 k-points) to 2.4 min (60 k-points, bands at 22 k-points) on 16 vCPUs, summing to 7.8 min.", "r²SCAN single point with band energies, 2 runs (22 atoms, bands at 1 k-point): 10 s (20 k-points) and 10 s (24 k-points) on 4 vCPUs (Intel Xeon).", "HSE06 single point with band energies (22 atoms, 20 k-points, bands at 1 k-point): 13 s on 16 vCPUs (AMD EPYC).", "HSE06 single point, 5 runs (44 atoms, cell with vacuum): from 42 s (6 k-points) to 1.7 min (10 k-points) on 16 vCPUs, summing to 6.0 min.", "Together these used 14 vCPU-hours.", "These runs were for 5 cuts of its faces together."]}}